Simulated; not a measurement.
{"formula": "La4AsP2", "space_group": "Cmcm", "property": "Bader charges", "method": {"name": "r²SCAN+rVV10, with Bader's analysis of the density", "program": "our DFT code", "known_error": "In our tests on over 100 crystals, our DFT code's and VASP's mean charges of an element differed by 0.01 e in the median, and by about 0.3 e at most, in perchlorates, where our DFT code's match a calculation with all the electrons."}, "notes": ["Sites are numbered by element in the order of the structure's list, and are given only where an element's atoms differ by 0.05 e or more.", "A Bader charge is not an oxidation state: in a salt it's usually smaller, and in an alloy it also counts how the atoms share the space.", "Our own script averages the atoms' charges, and gives any maximum of the density on a bond between two like atoms of a non-metal or metalloid to those atoms.", "Electrons between the atoms, as in an electride, count as an atom's unless the density has a maximum there."], "caution": "The crystal's structure or ground state is in some doubt; see the notes after the results.", "values": {"mean_charges_e": {"La": 1.4, "As": -1.83, "P": -1.89}, "charges_of_unlike_sites_e": {"La1": 1.52, "La2": 1.37, "La3": 1.35}, "mean_basin_volumes_Å3": {"La": 25.9, "As": 37.8, "P": 31.9}}, "structure": {"cell": {"a": 4.236, "b": 13.931, "c": 13.929}, "sites": [["La", "4a", 0, 0, 0], ["La", "4c", 0, 0.4493, 0.25], ["La", "8f", 0, 0.2727, 0.6232], ["As", "4c", 0, 0.104, 0.25], ["P", "8f", 0, 0.3618, 0.0616]], "relaxed_in": "r²SCAN+rVV10", "starting_structure": "a calculated one from the Alexandria database"}, "ground_state": {"method": "r²SCAN+rVV10", "program": "our DFT code", "energy_above_hull_meV_per_atom": 31, "magnetic_order": "antiferromagnetic"}, "notes_on_the_results": {"notes": ["The remaining notes are on the crystal's structure and ground state.", "Only some starts reach its moments, and DFT often gives such a metal moments that the real one lacks, so this one's may not be real."]}, "run_times": {"this_property": ["Our DFT code, r²SCAN+rVV10 single point with Bader charges (14 atoms, 240 k-points, spin-polarised): 2.3 min on 16 vCPUs (AMD EPYC)."]}}